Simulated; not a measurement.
{"formula": "YCo2GeSi", "space_group": "I4mm", "property": "plasma frequency and Fermi velocity", "method": {"name": "r²SCAN", "program": "The DFT code and BoltzTraP2 26.3.1", "known_error": "In our tests on 28 metals, its plasma frequencies missed the measured ones by 13% in the median and were mostly too high, most of all in the magnets Fe and FeSn, at 1.7 and 2.6 times the measured."}, "notes": ["BoltzTraP2 interpolated the bands from 625 irreducible k-points. The sums over the Fermi surface are at 300 K, without spin–orbit coupling. The plasma frequency is Drude's, unscreened. All electrons are taken to have one mean free path λ, which isn't calculated. Correlations that make electrons heavier are left out.", "The remaining notes are on the crystal's structure and ground state.", "r²SCAN puts the magnetic metals Cr, Fe and Co too low in energy beside many of their compounds, so one that has been made can seem unstable, most of all where that element is among its competing phases."], "structure": {"cell": {"a": 3.884, "c": 9.915}, "sites": [["Y", "2a", 0, 0, 0], ["Co", "4b", 0, 0.5, 0.243], ["Ge", "2a", 0, 0, 0.3725], ["Si", "2a", 0, 0, 0.6304]], "relaxed_in": "r²SCAN", "starting_structure": "a calculated one from the Open Quantum Materials Database"}, "values": {"plasma_frequency_eV": 3.97, "rms_fermi_velocity_1e5_m_per_s": 4.55, "resistivity_times_mean_free_path_1e-16_ohm_m2": 15.2, "lowest_plasma_frequency_eV": 3.32, "highest_plasma_frequency_eV": 5.03, "resistivity_times_mean_free_path_along_best_axis_1e-16_ohm_m2": 10.7, "resistivity_times_mean_free_path_along_worst_axis_1e-16_ohm_m2": 19.4}, "ground_state": {"method": "r²SCAN", "program": "dft", "energy_above_hull_meV_per_atom": 3, "magnetic_order": "none"}, "notes_on_the_results": {"notes": ["The plasma frequency is 3.32 eV in the ab plane and 5.03 along c, with a root mean square of 3.97. On their own k-mesh, these sums have 0.44 states per eV and atom at the Fermi level.", "The resistivity times λ is 19.4 × 10⁻¹⁶ Ω m² in the ab plane and 10.7 along c, with a harmonic mean of 15.2."]}, "run_times": {"this_property": ["r²SCAN single point with band energies, 4 runs (5 atoms, 576 k-points): from 14 s (bands at 100 k-points) to 30 s (bands at 320 k-points) on 4 vCPUs (AMD EPYC), summing to 89 s.", "r²SCAN single point with band energies (5 atoms, 576 k-points, bands at 625 k-points): 12 s on 16 vCPUs (AMD EPYC).", "BoltzTraP2, band interpolation and Boltzmann transport, 3 runs (5 atoms, 6 bands): from 7 s (100 irreducible k-points) to 11 s (625 irreducible k-points) on 4 vCPUs (AMD EPYC), summing to 26 s.", "Together these used 11 vCPU-minutes."]}}